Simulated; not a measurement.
{"fragment": "SiCl2OCH3", "formula": "SiCH3OCl2", "face": "ZrSi₂(021)", "about": "Part of a network of reactions for the thermal atomic layer deposition of ZrSi2 on itself. The slab was cut from the crystal at rev-vdW-DF2's lattice (a = 3.698, b = 14.789, c = 3.674 Å), and is 8.9 Å thick, with its lowest 56% of atoms held and Si outermost. In rev-vdW-DF2 it had the lowest surface energy, by only 2.8%, of 36 endings of 9 low-index faces that aren't polar, each in its smallest cell, at chemical potentials midway between those of the film's equilibria with its two neighbouring solids. In rev-vdW-DF2's tests of this slab with Cl, CO and an adatom, a finer k-mesh than the energies' moved an energy of adsorption by up to 0.02 eV (1.3%), a wider cell (where the site was the same) by 0.03 eV (2.3%), and more held layers by 0.10 eV (7.1%), where the percentages are of those energies' mean size. By rev-vdW-DF2's static energies this ending would take up more Si even at the film's Si-poor limit, so a lone fragment here binds to a face that would probably be partly covered.", "method": "Plane-wave PAW DFT. rev-vdW-DF2 made the structures and vibrations, from starts that learned potentials proposed, and r²SCAN+rVV10, optB88-vdW and RPBE are single points on those structures. optB88-vdW is close kin to rev-vdW-DF2, so their agreement shows little, and RPBE has no dispersion, so it binds large fragments too weakly. A star marks what is adsorbed. Each fragment is alone in its cell on a clean face, where a film that grows is crowded and rough. Energies are electronic, with no zero-point energy unless they say so. The slab is Zr18Si36, with its lowest 30 atoms held, in a cell of 0.92 nm² by 27.5 Å, with a dipole correction. Its k-mesh is 2×2 shifted for structures and 3×3 for energies, which are extrapolated from a Gaussian smearing of 0.2 eV. Each energy had a search for lower electronic states. rev-vdW-DF2's also tested for a magnet, and the other methods have spin only where it found one. Free molecules and solids were relaxed in rev-vdW-DF2 too, in cells and meshes of their own, and each method has one cutoff for them and the slab. Atoms count as bonded within 1.22 times the sum of their covalent radii plus 0.1 Å, and hollows of different stacking aren't told apart. Wavenumbers are with the slab held still, so by the reduced mass the stretch of a bond to one of its atoms is too low, by up to about half where that atom is much the lighter.", "search": "The learned potential PET-MAD relaxed 112 starts, which were made by docking it at random sites. It then tried 96 changes to the lowest. Another learned potential relaxed 144 more starts. DFT relaxed 5 of the proposed structures.", "known_errors": ["Against 9 binding energies of H, O and small molecules on Ru, Rh and Ir, derived from measurements, the mean absolute error was 0.33 eV (29% of the mean size) in rev-vdW-DF2, 0.49 (43%) in r²SCAN+rVV10, 0.33 (29%) in optB88-vdW and 0.29 (25%) in RPBE. In rev-vdW-DF2, all of them were too strong. RPBE's error is mostly that of NH₃ and two alkanes, which it binds too weakly or not at all. In rev-vdW-DF2, 7 differences between them of over 0.2 eV (0.61 on average) were 25% off, and 100% had the right sign. So rev-vdW-DF2 missed our pass mark (0.2 eV and 25%, with differences under 50% off and 85% right in sign). Trends between faces are barely tested. No measured case had a halogen, a precursor or a large ligand, or was on Mo or a compound.", "A random 75 early fragments were searched again, about three times as hard and from another seed. In rev-vdW-DF2 that found a state over 0.1 eV lower (3% of a mean formation energy) in 6 of them, by at most 0.8 eV. The larger ones among them had had about 50 to 65 starts on PET-MAD, where later ones have 112."], "first_starts_that_became_something_else_on_PET-MAD": {"SiClOCH3* + Cl*": 17, "CH3O* + SiCl* + Cl*": 1, "SiOCH3* + 2 Cl*": 1}, "formation_energy_eV": {"reaction": "CH4(g) + H2O(g) + SiH4(g) + 2 HCl(g) → SiCl2OCH3* + 4.5 H2(g)", "rev-vdW-DF2": -2.85, "r²SCAN+rVV10": -2.96, "optB88-vdW": -3.02, "RPBE": -1.31, "range": "1.71 eV, 67% of their mean size (0.17 eV without RPBE)", "signs": "agree"}, "in_rev-vdW-DF2": {"bonded": "O to 1 Zr; Si to 1 Si and 1 Zr", "bonds_to_the_slab_Å": {"O5–Zr(s)": [2.41], "Si6–Si(s)": [2.3], "Si6–Zr(s)": [3.32]}, "own_bonds_Å": {"C1–H2": 1.1, "C1–H3": 1.1, "C1–H4": 1.1, "C1–O5": 1.45, "O5–Si6": 1.68, "Si6–Cl7": 2.07, "Si6–Cl8": 2.07}, "bader_charge_e": -0.51, "bader_charges_e": {"C1": 0.43, "H2": 0.04, "H3": 0.04, "H4": 0.04, "O5": -1.38, "Si6": 1.81, "Cl7": -0.75, "Cl8": -0.75}, "work_function_eV": {"clean": 4.95, "with_it": 4.57}, "d_band_centre_of_the_bonded_atoms_when_clean_eV": 1.3, "largest_move_of_a_slab_atom_Å": 0.27, "wavenumbers_cm-1": "35 55 63 80 90 112 130 185 190 240 274 407 518 524 694 979 1123 1157 1415 1424 1436 2942 3025 3034", "poses_and_their_eV_above_it_on_the_structures_mesh": [["O to 1 Zr; Si to 1 Si and 1 Zr", 0.0], ["O to 1 Zr; Si to 1 Si", 0.31], ["Si to 1 Si; Cl to 1 Zr", 0.33]], "structure_Å": "C1 0.00 0.00 2.55; H2 0.37 1.02 2.71; H3 -1.07 0.03 2.31; H4 0.17 -0.62 3.44; O5 0.69 -0.58 1.41; Si6 2.09 -1.50 1.58; Cl7 3.41 -0.39 2.74; Cl8 1.61 -3.14 2.75; Zr(s) 0.31 -0.30 -0.95; Si(s) 2.67 -1.89 -0.61"}, "run_times": ["a search for a fragment's poses with the learned potential PET-MAD (62 atoms): 545 s on 16 vCPUs (Intel Xeon).", "relaxations with a learned potential, and not DFT (62 atoms): 30 s on one shared H100.", "rev-vdW-DF2 relaxation of a slab, 6 runs (54 to 62 atoms): 18 to 261 s each on 16 vCPUs (AMD EPYC, Intel Xeon).", "rev-vdW-DF2 single point on a slab, with a search for lower electronic states, 3 runs (54 to 62 atoms): 10 to 330 s each on 16 vCPUs (AMD EPYC, Intel Xeon).", "r²SCAN+rVV10 single point on a slab, with a search for lower electronic states, 2 runs (54 to 62 atoms): 70 to 227 s each on 16 vCPUs (AMD EPYC, Intel Xeon).", "optB88-vdW single point on a slab, with a search for lower electronic states, 2 runs (54 to 62 atoms): 34 to 75 s each on 16 vCPUs (AMD EPYC, Intel Xeon).", "RPBE single point on a slab, with a search for lower electronic states, 2 runs (54 to 62 atoms): 42 to 48 s each on 16 vCPUs (AMD EPYC, Intel Xeon).", "rev-vdW-DF2 force constants of an adsorbate by finite differences in the DFT code, 2 runs (62 atoms): 199 to 254 s each on 16 vCPUs (AMD EPYC)."]}